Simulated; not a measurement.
{"formula": "CuScS2", "space_group": "P3m1", "property": "doping limits", "method": {"name": "r²SCAN supercells of the charged native defects, at one k-point, corrected for their size, and set against HSE06's band edges", "program": "VASP 6.6.1, with our DFT code for the band edges and the permittivity, and pydefect 0.10.1 for the correction", "known_error": "Where two crystals' limits differed by 0.75 eV or more, the one with the lower value had reached the higher measured carrier density in 26 of 26 p-type pairs, mostly against three oxides, and 36 of 47 n-type ones, and in wide gaps the limits can be too hopeful by 0.7 eV or more."}, "notes": ["The limits are from vacancies of Cu, Sc and S; interstitial Cu, Sc and S; the antisites S on Cu, S on Sc, Cu on S, Sc on S, Sc on Cu and Cu on Sc. Net charges are in brackets, with any spin. With its electrons paired, each is taken at its usual charges, or, if it has none, at growing charges of both signs, up to one that is too great for it, and beyond 4 only as far as its ions' full charges lead. Unpaired electrons are tried where one of those states has a level for them. A listed state needn't be the defect's stable one anywhere in the gap, and at a high charge may include carriers that the host traps beside it. The supercell has 48 atoms, and its images lie 9.6 Å apart. There, at one mean-value k-point, away from Γ, VASP relaxed 81 defect structures with PBEsol, and then, with r²SCAN, each defect's best at each charge that it held. A relaxation stops, often at its first step in the second functional, once it is predicted to gain under 4 meV more in the first or 8 meV in the second, and that gain is counted. One that runs out of steps may have up to 50 meV left. The size correction (after Kumagai and Oba) uses a static permittivity of 12 to 21 by axis.", "A limit is the Fermi level at which the first of these native defects costs nothing, and says nothing of whether a dopant dissolves or is shallow.", "The remaining notes are on the crystal's structure and ground state.", "r²SCAN puts Cu's and Ag's filled d levels too high, so such a compound's gap is typically 0.6 to 1.1 eV too narrow, and can close."], "structure": {"cell": {"a": 3.735, "c": 5.997}, "sites": [["Cu", "1a", 0, 0, 0], ["Sc", "1b", "1/3", "2/3", 0.3989], ["S", "1a", 0, 0, 0.6232], ["S", "1c", "2/3", "1/3", 0.1401]], "relaxed_in": "r²SCAN", "starting_structure": "a measured one from the Crystallography Open Database"}, "values": {"host_band_gap_eV": 1.89, "p_type_limit_above_valence_band_eV": 0.04, "n_type_limit_below_conduction_band_eV": 0.87, "growth_for_these_limits": "the best for each doping"}, "ground_state": {"method": "r²SCAN", "program": "our DFT code", "energy_above_hull_meV_per_atom": 0, "magnetic_order": "none"}, "notes_on_the_results": {"notes": ["Aligned by the mean electrostatic potential, HSE06's valence-band top lies 0.55 eV below r²SCAN's, and its conduction-band bottom 0.23 eV above r²SCAN's, whose gap is 1.11 eV with the supercell's settings. The chemical potentials are bounded by the crystal's competing phases, calculated in our DFT code with r²SCAN at 0 K. Any lower form of its own formula is ignored.", "p-type limit: 0.04 eV, counted from the valence-band top into the gap. With the Fermi level there, interstitial Cu (+) costs nothing. By HSE06's edges that is too near the edge to tell whether p-type doping is hindered. This is in the growth that favours p-type doping most, with chemical potentials, counted from the elements at 0 K, of −0.34 eV for Cu, −5.06 eV for Sc and −0.29 eV for S, in equilibrium with solid Sc₂S₃ from the Materials Project and solid Cu₂ScS₄ from our own calculations. The limit depends on how stable solid Cu₂ScS₄ really is, for which only a predicted structure was used.", "In that growth, with the Fermi level at the valence-band top, the formation energies, in the order in which the donors would pin it, are −0.04 eV for interstitial Cu (+), 1.32 eV for interstitial Sc (3+), 0.91 eV for Sc on Cu (2+), 2.30 eV for Cu on S (3+), 1.67 eV for the S vacancy (2+), 4.44 eV for Sc on S (5+), 4.54 eV for Sc on S (4+, spin 1/2), 2.32 eV for interstitial Sc (2+, spin 1/2), 3.18 eV for Cu on S (2+, spin 1/2), 4.92 eV for Sc on S (3+), 1.64 eV for S on Sc (+), 2.53 eV for Sc on Cu (+, spin 1/2), 2.62 eV for Cu on S (+), 5.74 eV for Sc on S (2+, spin 1/2) and 6.78 eV for Sc on S (+). Where a defect costs more at a greater charge, by these energies it never takes that charge with the Fermi level in the gap. Interstitial Cu (+) has 4 S at 2.30 to 2.34 Å and 3 Cu at 2.65 to 2.68 Å.", "n-type limit: 0.87 eV, counted from the conduction-band bottom into the gap. With the Fermi level there, the Cu vacancy (−) and Cu on Sc (2−) cost nothing. This is in the growth that favours n-type doping most, with chemical potentials, counted from the elements at 0 K, of 0.00 eV for Cu, −4.60 eV for Sc and −0.68 eV for S, in equilibrium with elemental Cu.", "In that growth, with the Fermi level at the conduction-band bottom, the formation energies, in the order in which the acceptors would pin it, are −0.87 eV for the Cu vacancy (−), −1.75 eV for Cu on Sc (2−), −1.65 eV for the Sc vacancy (3−), 0.19 eV for S on Sc (3−), 2.34 eV for interstitial S (2−), 4.47 eV for Cu on S (3−, spin 1), 1.78 eV for S on Sc (−), 4.08 eV for Cu on S (2−, spin 3/2), 7.73 eV for Sc on S (3−), 3.21 eV for interstitial S (−, spin 1/2), 7.26 eV for Sc on S (2−, spin 1/2), 3.88 eV for Cu on S (−, spin 1) and 7.03 eV for Sc on S (−). Where a defect costs more at a greater charge, by these energies it never takes that charge with the Fermi level in the gap. Around the Cu vacancy (−), its 4 nearest S (at first 2.26 to 2.31 Å away) move by under 0.05 Å on average.", "S on Cu (3+), S on Cu (+), S on Cu (2+), S on Sc (3+) and S on Sc (2+) are left out, since each doesn't hold that charge here, and takes electrons from the valence band or from distant atoms. The S vacancy (2−), the S vacancy (−), S on Sc (5−) and S on Sc (4−) are left out, since each doesn't hold that charge here, and gives electrons to the conduction band or to distant atoms. Whether a defect holds a charge was tested only in PBEsol or r²SCAN, so a state that is left out might be held with the Fermi level between r²SCAN's band edge and HSE06's. The p-type limit lies beyond r²SCAN's own band edge, so such a state could pin the Fermi level sooner. A hole or an electron in a wide orbital that is made of a band's own states is taken to move with that band's edge from r²SCAN to HSE06. The formation energies above include that change, which is 0.55 eV for Cu on S (2+, spin 1/2), 0.23 eV for Sc on Cu (+, spin 1/2), 0.46 eV for Cu on S (−, spin 1), 0.70 eV for Cu on S (3−, spin 1), 0.46 eV for Cu on S (2−, spin 3/2), 0.46 eV for Sc on S (3−) and 0.23 eV for Sc on S (2−, spin 1/2)."]}, "run_times": {"this_property": ["Our DFT code, r²SCAN single point (4 atoms, 144 k-points): 5 s on 4 vCPUs (AMD EPYC).", "Our DFT code, HSE06 single point with band energies (4 atoms, 243 k-points, bands at 2 k-points): 26 s on 16 vCPUs (AMD EPYC).", "Our DFT code, r²SCAN single point with band energies (4 atoms, 288 k-points, bands at 4 k-points): 6 s on 4 vCPUs (AMD EPYC).", "Our DFT code, r²SCAN DFPT Γ-point phonons, permittivity and Born charges with their ground state (4 atoms, 243 k-points, further k-points of its own for the field's response): 38 s on 4 vCPUs (AMD EPYC).", "pydefect, finite-size charge corrections, 112 runs: 2 to 4 s each on 4 vCPUs, summing to 4.6 min.", "Its runs, timed or not, include those on the perfect crystal, and any on an element, but not those behind its hull of competing phases."]}}